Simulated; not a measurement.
{"formula": "La6PtP2Se3", "space_group": "C2/m", "property": "relaxed structure and formation energy", "method": {"name": "r²SCAN+rVV10", "program": "dft", "known_error": "On compounds with a large volume per atom in our tests, it missed measured formation enthalpies by 0.06 eV per atom and volumes by 1.7% on average. Its competing phases and elements may have used any of our builds. Put on one zero, their energies agreed within 0.13 meV per atom in nine of ten, but about one magnetic run in fifty ended in another state."}, "notes": ["A learned potential took the relaxation's first steps, and DFT finished it. No distortion of lower symmetry was looked for, except any that an order of spins or orbitals brings, so the crystal may be unstable against one.", "The values with spin–orbit coupling rest on a further run, with no atom moved and the spins started along c. All the others leave it out.", "The hull is built from a list of measured and predicted phases of these elements, in the same method. Most of those were relaxed by a learned potential and then loosely by DFT, which in a few left the potential's cell as it was.", "In our tests the cohesive energies of 22 transition metals missed by 0.4 eV per atom on average, and a compound carries its elements' errors in proportion.", "The states at the Fermi level are averaged over about 0.1 eV.", "A label such as La1 counts that element's sites, in the structure's order.", "Our list of phases has no other structure of this formula, so none was compared."], "caution": "Some of these results are doubtful; see the notes after them.", "values": {"formation_energy_eV_per_atom": -1.966, "energy_above_hull_meV_per_atom": 42, "cohesive_energy_eV_per_atom": 5.86, "band_gap_eV": 0.0, "states_at_fermi_level_per_eV_per_atom": 0.54, "unenhanced_sommerfeld_coefficient_mJ_per_K2_per_mol_of_atoms": 1.27, "density_g_per_cm3": 6.57, "volume_Å3_per_atom": 27.96, "magnetic_order": "ferromagnetic", "kind_of_order_is_decided_in_this_method": false, "net_moment_μB_per_formula_unit": 0.53, "formation_energy_with_spin_orbit_eV_per_atom": -1.962, "band_gap_with_spin_orbit_eV": 0.0, "states_at_fermi_level_with_spin_orbit_per_eV_per_atom": 0.55, "dimensions_of_bonding": 3, "is_polar": false, "nearest_neighbours_Å": {"La–P": 2.96, "La–Pt": 2.96, "La–Se": 3.05}, "neighbours": {"La1": "2 P at 2.97 Å, 1 Pt at 3.03 Å and 3 Se (1 at 3.05 and 2 at 3.11 Å)", "La2": "3 P (2 at 2.96 and 1 at 2.98 Å) and 3 Se (2 at 3.09 and 1 at 3.11 Å) [LaP₃Se₃ octahedron]", "La3": "2 Pt at 2.96 Å, 1 P at 2.99 Å and 3 Se (2 at 3.10 and 1 at 3.12 Å)", "Pt": "6 La (4 at 2.96 and 2 at 3.03 Å) [octahedron]", "P": "6 La at 2.96 to 2.99 Å", "Se1 and Se2": "6 La at 3.05 to 3.12 Å"}, "lowest_mixture_of_other_formulas": [{"formula": "La3PSe2", "space_group": "C2/m", "share_of_atoms": 0.5, "formation_energy_eV_per_atom": -2.187, "structure_is_by_analogy": true}, {"formula": "La2PSe", "space_group": "R-3m", "share_of_atoms": 0.333, "formation_energy_eV_per_atom": -2.127, "structure_is_from": "Alexandria"}, {"formula": "LaPt", "space_group": "Cmcm", "share_of_atoms": 0.167, "formation_energy_eV_per_atom": -1.237, "structure_is_from": "the Materials Project"}], "energy_above_that_mixture_meV_per_atom": 42}, "structure": {"cell": {"a": 18.811, "b": 4.237, "c": 8.666, "beta": 103.7}, "sites": [["La", "4i", 0.166, 0, 0.0939], ["La", "4i", 0.1702, 0, 0.5742], ["La", "4i", 0.4965, 0, 0.7593], ["Pt", "2a", 0, 0, 0], ["P", "4i", 0.3329, 0, 0.6655], ["Se", "2c", 0, 0, 0.5], ["Se", "4i", 0.3327, 0, 0.1676]], "relaxed_in": "r²SCAN+rVV10", "before_relaxation": {"source": "a calculated one from the Alexandria database", "space_group": "C2/m", "cell": {"a": 18.823, "b": 4.261, "c": 8.678, "beta": 103.68}, "sites": [["La", "4i", 0.1662, 0, 0.095], ["La", "4i", 0.1707, 0, 0.5744], ["La", "4i", 0.496, 0, 0.7565], ["Pt", "2a", 0, 0, 0], ["P", "4i", 0.3332, 0, 0.6655], ["Se", "2c", 0, 0, 0.5], ["Se", "4i", 0.3328, 0, 0.1672]]}}, "notes_on_the_results": {"notes": ["Through its 2 P and 3 Se, La1 shares edges with 8 La, and corners with 9 La (La–P/Se–La 88 to 180°). Through its 3 P and 3 Se, La2 shares edges with 12 La, and corners with 6 La (La–P/Se–La 179 to 180°). Through its 1 P and 3 Se, La3 shares edges with 5 La, and corners with 10 La (La–P/Se–La 86 to 180°). That count leaves out Pt.", "The formation energy is relative to double hcp La, fcc Pt, black P (measured enthalpies usually start from red P or else from white P, which lies higher) and trigonal Se.", "The magnetic order is undecided, since a rougher run with opposed spins, which are slight within the atomic spheres, ended near or below parallel spins and wasn't followed up. DFT often gives a metal weak moments that the real one lacks, so this one's may not be real."]}, "run_times": {"relaxation_and_ground_state": ["The learned potential PET-MAD, first guess at the structure, which DFT may not use (12 atoms): 10 s on 4 vCPUs (Intel Xeon).", "r²SCAN+rVV10 single point (12 atoms, 36 k-points, spin-polarised): 23 s on 4 vCPUs (AMD EPYC).", "r²SCAN+rVV10 single point, 10 runs: from 8 s (12 atoms, 108 k-points, light settings) to 72 s (24 atoms, 60 k-points, spin-polarised, light settings) on 16 vCPUs (AMD EPYC), summing to 4.8 min.", "r²SCAN+rVV10 relaxation (12 atoms, 135 k-points, spin-polarised, 6 steps): 42 s on 16 vCPUs (AMD EPYC).", "r²SCAN+rVV10 single point with band energies (12 atoms, 288 k-points, bands at 204 k-points, spin-polarised): 56 s on 16 vCPUs (AMD EPYC).", "r²SCAN+rVV10 single point with density of states (12 atoms, 80 k-points, 640-point k-mesh for the density of states, spin-polarised): 47 s on 16 vCPUs (AMD EPYC).", "r²SCAN+rVV10+SOC single point with density of states (12 atoms, 80 k-points, 640-point k-mesh for the density of states): 3.3 min on 16 vCPUs (AMD EPYC).", "Together these used 2.9 vCPU-hours."]}}